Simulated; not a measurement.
{"formula": "C6H14Cl2N8Sn", "space_group": "P2_1/c", "property": "refractive index and optical absorption", "method": {"name": "r²SCAN+rVV10 by independent particles, moved to HSE06's gap, without excitons, local fields, phonons or spin–orbit coupling", "program": "dft", "known_error": "In our tests on three crystals of molecules or rare-gas atoms the refractive index was 6 to 9% too high, partly because their relaxed cells are denser than the measured ones."}, "notes": ["The onsets rest on HSE06's gap, which is too narrow in such crystals, and leave out excitons, which lower a real edge and so take back much of that error, or reverse it. In our two tests, that gap lay 0.3 and 0.4 eV above the measured edge of absorption.", "Coordinates of k are in the reciprocal axes of the conventional cell.", "The remaining notes are on the crystal's structure and ground state.", "In a crystal of molecules, the gap in r²SCAN+rVV10 was typically 35 to 45% narrower than by G₀W₀ in our tests."], "values": {"refractive_index_at_long_wavelengths": 1.7, "electronic_permittivity": 2.9, "refractive_index_at_589_nm": 1.73, "refractive_index_at_589_nm_by_polarisation": {"at 36° from a": 1.69, "along b": 1.7, "at 14° from c": 1.79}, "birefringence_at_long_wavelengths": 0.089, "birefringence_at_589_nm": 0.094, "abbe_number": 41, "onset_of_direct_absorption_at_1_per_μm_eV": 5.91, "onset_above_band_gap_eV": 0.09, "onset_of_direct_absorption_at_10_per_μm_eV": 6.04, "direct_absorption_at_589_nm_per_μm": 0, "efficiency_of_an_ideal_solar_cell_0.5_μm_thick_by_direct_absorption_percent": 0.0}, "structure": {"cell": {"a": 8.705, "b": 7.474, "c": 10.888, "beta": 112.2}, "sites": [["Sn", "2a", 0, 0, 0], ["C", "4e", 0.0222, 0.219, 0.4852], ["C", "4e", 0.2399, 0.0146, 0.8273], ["C", "4e", 0.4296, 0.6854, 0.4145], ["N", "4e", 0.2274, 0.5435, 0.437], ["N", "4e", 0.3484, 0.6697, 0.4933], ["N", "4e", 0.3656, 0.5718, 0.3096], ["N", "4e", 0.415, 0.5425, 0.2032], ["H", "4e", -0.0139, 0.1813, 0.3815], ["H", "4e", 0.058, 0.6543, 0.9717], ["H", "4e", 0.151, 0.1811, 0.54], ["H", "4e", 0.1657, 0.1171, 0.7618], ["H", "4e", 0.3808, 0.6514, 0.1412], ["H", "4e", 0.4583, 0.0341, 0.2598], ["H", "4e", 0.468, 0.2253, 0.5731], ["Cl", "4e", 0.1904, 0.0165, 0.249]], "relaxed_in": "r²SCAN+rVV10", "starting_structure": "a measured one from the Crystallography Open Database"}, "ground_state": {"method": "r²SCAN+rVV10", "program": "dft", "energy_above_hull_meV_per_atom": 267, "magnetic_order": "none"}, "notes_on_the_results": {"notes": ["Every transition is moved up by 0.98 eV, which makes the least direct gap 5.89 eV, as in HSE06. The band gap in HSE06 is 5.82 eV, and without phonons nothing is absorbed between the two.", "The transition across r²SCAN+rVV10's least direct gap, at a point near k = (0, 0.29, 0.08), is forbidden or nearly so: its Kane energy 2|p|²/m is under 0.01 eV. The first transition at that point whose mean Kane energy is 1 eV or more lies 1.27 eV higher.", "The polarisations' onsets lie close together: their spread, from where one reaches 1 per μm to where all do, is 0.05 eV.", "Up to 13 eV, the mean ε₂, smoothed by 0.1 eV, has a peak of 4.6 at 7.5 eV.", "The remaining notes are on the crystal's structure and ground state.", "Its volume ends 6% smaller than in the measured structure from which it began. The calculation leaves out thermal and zero-point expansion."]}, "run_times": {"this_property": ["HSE06 single point with band energies (62 atoms, 12 k-points, bands at 7 k-points): 40 s on 32 vCPUs (Intel Xeon).", "r²SCAN+rVV10 single point with independent-particle optics (62 atoms, 30 k-points, 261 bands, k·p interpolation between the k-points): 35 s on 16 vCPUs (AMD EPYC).", "r²SCAN+rVV10 single point with independent-particle optics (62 atoms, 30 k-points, 1 k-point for the optics, 103 empty bands): 23 s on 16 vCPUs (AMD EPYC).", "Together these used 37 vCPU-minutes."]}}